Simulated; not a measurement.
{"formula": "RbReO4", "space_group": "I4_1/a", "property": "Seebeck coefficient against doping and temperature", "of": {"carriers": "holes"}, "method": {"name": "Boltzmann equation at a constant relaxation time, on HSE06's bands with spin–orbit coupling, as our own script fitted them to its levels and r²SCAN's", "program": "The DFT code and BoltzTraP2 26.3.1", "known_error": "In our only tests with gaps over 1 eV in r²SCAN, on three oxides and TiCoSb, whose gaps reach 2.2 eV, it fell short of all 14 measured coefficients, typically by a third."}, "notes": ["BoltzTraP2 interpolated the bands from 51 k-points that symmetry leaves distinct, and misses further points near the edges by about 2 meV.", "Each mass is that of one parabolic band with as many holes and the same conductivity or Seebeck coefficient.", "The values without an axis are for grains of all orientations side by side.", "While one sign of carrier conducts, the coefficient depends on how the relaxation time changes with energy, and not on its length. The second set of values has scattering in proportion to the density of states, which in doped crystals missed measurements by more, nearly always falling short, and sometimes had the wrong sign.", "Doping only moves the Fermi level in the static crystal's bands, which is crude at 10²¹ per cm³. Phonon drag and polarons are left out, and whether the crystal can be so doped or so heated isn't calculated.", "The remaining notes are on the crystal's structure and ground state.", "The gap in r²SCAN is typically 20 to 30% too narrow, by our tests."], "caution": "Some of these results are doubtful; see the notes after them.", "values": {"net_doping_per_cm3": [1e+18, 1e+19, 1e+20, 1e+21], "seebeck_coefficient_microvolt_per_K": {"300 K": [799, 600, 403, 215], "600 K": [872, 674, 475, 278], "900 K": [904, 706, 507, 309]}, "seebeck_coefficient_with_scattering_by_density_of_states_microvolt_per_K": {"300 K": [692, 494, 299, 127], "600 K": [816, 618, 420, 228], "900 K": [874, 675, 477, 282]}, "seebeck_coefficient_by_axis_microvolt_per_K": {"a": {"300 K": [805, 607, 410, 220], "600 K": [867, 668, 470, 272], "900 K": [894, 695, 497, 298]}, "c": {"300 K": [778, 579, 383, 199], "600 K": [890, 692, 494, 300], "900 K": [935, 736, 538, 341]}}, "conductivity_over_relaxation_time_1e18_per_ohm_m_s": {"300 K": [0.0024, 0.024, 0.24, 2.2], "600 K": [0.0015, 0.015, 0.15, 1.4], "900 K": [0.0011, 0.011, 0.11, 1.1]}, "conductivity_over_relaxation_time_by_axis_1e18_per_ohm_m_s": {"a": {"300 K": [0.0028, 0.028, 0.28, 2.6], "600 K": [0.0017, 0.017, 0.17, 1.7], "900 K": [0.0012, 0.012, 0.12, 1.2]}, "c": {"300 K": [0.0017, 0.017, 0.16, 1.4], "600 K": [0.001, 0.01, 0.1, 0.96], "900 K": [0.00084, 0.0084, 0.084, 0.82]}}, "fermi_level_below_the_valence_band_top_eV": {"300 K": [-0.17, -0.11, -0.05, 0.01], "600 K": [-0.42, -0.3, -0.18, -0.06], "900 K": [-0.68, -0.5, -0.32, -0.14]}, "conductivity_mass_in_electron_masses": {"300 K": [12, 12, 12, 13], "600 K": [19, 19, 19, 20], "900 K": [26, 26, 26, 26]}, "seebeck_mass_in_electron_masses": {"300 K": [11, 11, 11, 11], "600 K": [9.4, 9.4, 9.4, 9.2], "900 K": [8.0, 8.0, 8.0, 7.8]}, "highest_power_factor_over_relaxation_time_1e10_W_per_m_K2_s": {"300 K": 10, "600 K": 11, "900 K": 10}, "doping_at_that_power_factor_per_cm3": {"300 K": 1e+21, "600 K": 1e+21, "900 K": 1e+21}, "seebeck_coefficient_at_that_power_factor_microvolt_per_K": {"300 K": 215, "600 K": 278, "900 K": 309}, "gap_of_these_bands_eV": 5.78}, "structure": {"origin_choice": 2, "cell": {"a": 5.89, "c": 12.98}, "sites": [["Rb", "4a", 0, 0.25, 0.125], ["Re", "4b", 0, 0.25, 0.625], ["O", "16f", 0.1181, 0.0399, 0.7012]], "relaxed_in": "r²SCAN", "starting_structure": "a calculated one from the Materials Project"}, "ground_state": {"method": "r²SCAN", "program": "dft", "energy_above_hull_meV_per_atom": 0, "magnetic_order": "none"}, "notes_on_the_results": {"notes": ["The holes are so heavy that they may hop rather than move in bands, which the calculation assumes.", "The bands are r²SCAN's, corrected by a fit to HSE06's own levels at 48 k-points. Near the edges the fit misses a point that is left out of it by about 3 meV, on average.", "The bands have a gap of 5.78 eV, against a gap of 4.70 eV in r²SCAN with spin–orbit coupling.", "Within 0.3 eV of their top, the valence bands have maxima at Γ (one valley), at Γ (one valley, 0.04 eV lower), at a point near k = (0, 0, 0.64) (2 valleys, 0.11 eV lower), at the zone-boundary point k = (0, 0, 1) (one valley, 0.14 eV lower) and further off at other points. Here k is in the reciprocal axes of the conventional cell. Valleys with a barrier of under 15 meV between them count as one.", "The highest power factor is sought among the dopings of 10¹⁷ to 10²¹ per cm³ that give the coefficient the carriers' own sign, and leave the Fermi level within 0.5 eV of the gap. At 300, 600 and 900 K it is still rising at one of those limits."]}, "run_times": {"this_property": ["r²SCAN+SOC single point with band energies, 3 runs (12 atoms, 4×4×4 k-mesh): from 6 s (bands at 5 k-points) to 14 s (bands at 41 k-points) on 16 vCPUs (AMD EPYC), summing to 32 s.", "Gaussian-process model of a hybrid's correction to the bands, 3 runs: 1 to 2 s each on 4 vCPUs (AMD EPYC), summing to 4 s.", "HSE06+SOC single point with band energies, 2 runs (12 atoms, 16 k-points, light settings): 79 s (bands at 19 k-points) and 2.1 min (bands at 24 k-points) on 16 vCPUs (Intel Xeon).", "BoltzTraP2, band interpolation and Boltzmann transport (12 atoms, 15 bands, 51 irreducible k-points): 6 s on 4 vCPUs (AMD EPYC).", "BoltzTraP2, band interpolation and search for valleys (12 atoms, 15 bands, 51 irreducible k-points): 3 s on 4 vCPUs (AMD EPYC).", "Together these used 65 vCPU-minutes."]}}